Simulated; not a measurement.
{"formula": "MgIn2GeN4", "space_group": "I-42m", "property": "infrared spectrum", "method": {"name": "r²SCAN, from the harmonic vibrations at Γ and the Born charges", "program": "dft", "known_error": "In our tests of r²SCAN on 200 measured infrared and Raman lines of 41 crystals, half of the frequencies were within 1.6% and nine in ten within 7%, soft ones worst, but no intensity was compared with a measurement."}, "notes": ["By symmetry, the optical modes are 2A1 + 2B1, seen in Raman spectra alone; 4B2 + 6E, seen in both Raman and infrared spectra; and A2, seen in neither.", "Only a few kinds of bond are examined in naming a mode's motion, so it may also stretch others.", "The lines are at their harmonic, transverse frequencies. Stability away from Γ wasn't calculated. Intensities are areas, averaged over directions and for a mole of the formula as it's written. A relative one has the largest as 100, and is null where symmetry forbids the line. Brackets give the direction of the field that is absorbed. Only the main shares of the kinetic energy are given.", "The remaining notes are on the crystal's structure and ground state.", "The gap in r²SCAN is typically 20 to 30% too narrow, by our tests."], "values": {"infrared_active_lines": 10, "strongest_line_cm-1": 524, "its_intensity_km_per_mol": 3396, "total_intensity_km_per_mol": 7545, "highest_polar_longitudinal_frequency_cm-1": 722, "lines": [{"frequency_cm-1": 143, "symmetry": "B1", "relative_intensity": null, "raman_active": true, "kinetic_energy": "In 97%"}, {"frequency_cm-1": 178, "symmetry": "E (⊥ c)", "relative_intensity": 2, "raman_active": true, "kinetic_energy": "Ge 40%, In 35%"}, {"frequency_cm-1": 180, "symmetry": "E (⊥ c)", "relative_intensity": 0, "raman_active": true, "kinetic_energy": "In 92%"}, {"frequency_cm-1": 262, "symmetry": "B2 (∥ c)", "relative_intensity": 0, "raman_active": true, "kinetic_energy": "Ge 53%, Mg 37%"}, {"frequency_cm-1": 315, "symmetry": "B2 (∥ c)", "relative_intensity": 1, "raman_active": true, "kinetic_energy": "Mg 43%, In 33%, Ge 15%"}, {"frequency_cm-1": 327, "symmetry": "E (⊥ c)", "relative_intensity": 2, "raman_active": true, "kinetic_energy": "Mg 64%, Ge 27%"}, {"frequency_cm-1": 475, "symmetry": "E (⊥ c)", "relative_intensity": 19, "raman_active": true, "kinetic_energy": "N 81%", "motion": "turns GeN₄ groups"}, {"frequency_cm-1": 476, "symmetry": "B2 (∥ c)", "relative_intensity": 51, "raman_active": true, "kinetic_energy": "N 79%", "motion": "bends GeN₄ groups"}, {"frequency_cm-1": 515, "symmetry": "A1", "relative_intensity": null, "raman_active": true, "kinetic_energy": "N 100%", "motion": "bends GeN₄ groups"}, {"frequency_cm-1": 524, "symmetry": "E (⊥ c)", "relative_intensity": 100, "raman_active": true, "kinetic_energy": "N 89%", "motion": "stretches In–N"}, {"frequency_cm-1": 566, "symmetry": "A2", "relative_intensity": null, "raman_active": false, "kinetic_energy": "N 100%", "motion": "turns GeN₄ groups"}, {"frequency_cm-1": 617, "symmetry": "B1", "relative_intensity": null, "raman_active": true, "kinetic_energy": "N 97%", "motion": "bends GeN₄ groups"}, {"frequency_cm-1": 637, "symmetry": "B2 (∥ c)", "relative_intensity": 25, "raman_active": true, "kinetic_energy": "N 93%", "motion": "stretches Ge–N antisymmetrically"}, {"frequency_cm-1": 646, "symmetry": "E (⊥ c)", "relative_intensity": 21, "raman_active": true, "kinetic_energy": "N 92%", "motion": "stretches Ge–N antisymmetrically"}, {"frequency_cm-1": 695, "symmetry": "A1", "relative_intensity": null, "raman_active": true, "kinetic_energy": "N 100%", "motion": "stretches Ge–N symmetrically"}]}, "structure": {"cell": {"a": 4.838, "c": 9.295}, "sites": [["Mg", "2a", 0, 0, 0], ["In", "4d", 0, 0.5, 0.25], ["Ge", "2b", 0, 0, 0.5], ["N", "8i", 0.2295, 0.2295, 0.3891]], "relaxed_in": "r²SCAN", "starting_structure": "a calculated one from the Alexandria database"}, "ground_state": {"method": "r²SCAN", "program": "dft", "energy_above_hull_meV_per_atom": 40, "magnetic_order": "none"}, "notes_on_the_results": {"notes": ["The Born charges, as means over directions and each element's atoms, are 1.98 for Mg, 2.85 for In, 3.13 for Ge and −2.70 for N. A line's dipole needn't follow from the mean Born charges, since their principal values run from −3.27 to −2.19 for N."]}, "run_times": {"this_property": ["r²SCAN DFPT Γ-point phonons, permittivity and Born charges with their ground state (8 atoms, 200 k-points, further k-points of its own for the field's response): 60 s on 16 vCPUs (AMD EPYC)."]}}